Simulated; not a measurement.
{"formula": "C4H4O4N2", "space_group": "P2_1/c", "property": "refractive index and optical absorption", "method": {"name": "r²SCAN+rVV10 by independent particles, moved to HSE06's gap, without excitons, local fields, phonons or spin–orbit coupling", "program": "dft", "known_error": "In our tests on three crystals of molecules or rare-gas atoms the refractive index was 6 to 9% too high, partly because their relaxed cells are denser than the measured ones."}, "notes": ["Local fields, which are strong in a molecule or a molecular ion, would lower the index most along its bonds, and can halve the birefringence, though they hardly changed a carbonate's.", "The onsets rest on HSE06's gap, which is too narrow in such crystals, and leave out excitons, which lower a real edge and so take back much of that error, or reverse it. In our two tests, that gap lay 0.3 and 0.4 eV above the measured edge of absorption.", "The remaining notes are on the crystal's structure and ground state.", "In a crystal of molecules, the gap in r²SCAN+rVV10 was typically 35 to 45% narrower than by G₀W₀ in our tests."], "caution": "The crystal's structure or ground state is in some doubt; see the notes after the results.", "values": {"refractive_index_at_long_wavelengths": 1.98, "electronic_permittivity": 3.92, "refractive_index_at_589_nm": 2.2, "refractive_index_at_589_nm_by_polarisation": {"at 30° from a": 1.55, "along b": 1.99, "at 41° from c": 2.87}, "birefringence_at_long_wavelengths": 0.951, "birefringence_at_589_nm": 1.317, "abbe_number": 3.9, "onset_of_direct_absorption_at_1_per_μm_eV": 2.84, "onset_above_band_gap_eV": 0.0, "onset_of_direct_absorption_at_10_per_μm_eV": 2.88, "direct_absorption_at_589_nm_per_μm": 0, "efficiency_of_an_ideal_solar_cell_0.5_μm_thick_by_direct_absorption_percent": 6.6}, "structure": {"cell": {"a": 3.586, "b": 10.123, "c": 7.745, "beta": 100.23}, "sites": [["C", "4e", 0.0485, 0.0562, 0.0557], ["C", "4e", 0.2857, 0.0441, 0.2096], ["H", "4e", 0.0684, 0.6524, 0.4856], ["H", "4e", 0.4195, 0.5456, 0.7653], ["O", "4e", 0.2448, 0.2338, 0.771], ["O", "4e", 0.3595, 0.6436, 0.0535], ["N", "4e", 0.3939, 0.1592, 0.3155]], "relaxed_in": "r²SCAN+rVV10", "starting_structure": "a measured one from the Crystallography Open Database"}, "ground_state": {"method": "r²SCAN+rVV10", "program": "dft", "energy_above_hull_meV_per_atom": 704, "magnetic_order": "none"}, "notes_on_the_results": {"notes": ["Every transition is moved up by 0.74 eV, which makes the least direct gap 2.84 eV, as in HSE06. That is also its band gap.", "The transition across r²SCAN+rVV10's least direct gap, at Γ, is allowed: its Kane energy 2|p|²/m is 1.52 eV, as a mean over polarisations. That is summed over the 2 transitions within about 0.03 eV of the lowest.", "Some polarisation reaches 1 per μm at 2.84 eV, and at 3.06 eV all of them do, a spread of 0.22 eV. The first polarisation lies at 48° from c and the last at 39° from a, 89° apart.", "Up to 10 eV, the mean ε₂, smoothed by 0.1 eV, has peaks of 7.6 at 3.1 eV, 2.0 at 6.0 eV, 1.1 at 7.9 eV and 0.84 at 9.3 eV.", "Sunlight (AM1.5G) offers 2.8 mA/cm² above the band gap of 2.84 eV, of which a film 500 nm thick on a mirror, with no reflection at its front, absorbs 2.8. With only the radiative loss of a perfect absorber with that gap, a film's efficiency would be 6.6%.", "The remaining notes are on the crystal's structure and ground state.", "Its volume ends 10% smaller and its cell's a ends 6% shorter than in the measured structure from which it began. The calculation leaves out thermal and zero-point expansion."]}, "run_times": {"this_property": ["HSE06 single point with band energies (28 atoms, 48 k-points, bands at 4 k-points): 23 s on 16 vCPUs (AMD EPYC).", "r²SCAN+rVV10 single point with independent-particle optics (28 atoms, 60 k-points, 30-point k-mesh for the optics, 122 bands, k·p interpolation between the k-points): 21 s on 16 vCPUs (AMD EPYC).", "r²SCAN+rVV10 single point with independent-particle optics (28 atoms, 60 k-points, 1 k-point for the optics, 37 empty bands): 12 s on 16 vCPUs (AMD EPYC).", "Together these used 15 vCPU-minutes."]}}